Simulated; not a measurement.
{"material": "amorphous Ti₅₅N₁₉Zr₁₄Y₁₂", "family": "amorphous metals", "design": {"base": "Ti", "second": "N", "second_percent": 19, "third": "Y", "third_percent": 12, "fourth": "Zr", "fourth_percent": 14}, "nominal_atomic_percent": {"N": 19.0, "Ti": 55.0, "Y": 12.0, "Zr": 14.0}, "method": "One cell of this glass, which learned potentials quenched from the melt and DFT then relaxed. One cell's values scatter about the glass's. Where there is nitrogen, springs keep its atoms from pairing while a cell is hot, so a real melt might lose that nitrogen as gas. So fast a quench leaves more disorder than a real glass has, and the composition may really crystallise or unmix. VASP then calculated the cells in r²SCAN at one k-point, without spin. A cell counts as relaxed if no force is over 0.15 eV/Å. For the moduli, our DFT code relaxed the atoms of this cell further, to a tolerance of 0.01 eV/Å, in r²SCAN at one k-point, at VASP's volume and with spin treated as in VASP. Atoms moved by up to 0.53 Å, so the moduli are of a slightly different structure from the other values'. Our DFT code then relaxed the atoms again under each of six strains, at ±1%. A cell gives no moduli if an atom then moves by over 0.15 Å. One k-point is coarse for a metal, so a finer mesh could move the moduli either way. The moduli are Voigt's averages, an upper bound. Neighbours are counted within the mean of their solid-angle shells (but within 0.4 Å of the sum of their covalent radii for a pair with N), and their means are over the atoms. The mean bond length averages each kind of bond's median. The formation energy is from the elements' crystals and molecules, whose runs had their own cutoff and k-meshes, with no correction.", "check_against_measurements": {"summary": "Against measurements on amorphous metals, this method's mean error, and its root-mean-square error in a change, were: density 3% high and 9% (31 cases); Young's modulus 9% low and 17% (58 cases, and 2 with no value). Over amorphous materials of all sorts, they were 1% high and 2% for 50 bond lengths, and 1% high and 13% for 53 coordination numbers. No formation energy or thermal conductivity was compared. Magnetisations were compared almost only for alloys rich in Fe, Co and Ni. The spins start parallel, so a dilute alloy can keep a moment here and really be no ferromagnet, as Co₄₅Y₅₅ did, with 0.12 T. Moduli for which DFT relaxed the atoms under strain, as here, weren't compared with measurements. In those that were, a learned potential proposed how the atoms shift, which relaxes them less fully, and so gives stiffer values. So this record's method is probably further below measured moduli, on average, than that comparison shows.", "properties": {"density": {"bar": "missed, with an error in a change of 9%, against a bar of 5.5% and 80% for predicting no change", "least_change_taken_as_resolved": "10%"}, "Young's modulus": {"bar": "unchecked", "least_change_taken_as_resolved": "22%"}}}, "atoms_in_the_cell": {"N": 18, "Ti": 54, "Y": 12, "Zr": 14}, "density_g_per_cm3": 4.991, "youngs_modulus_gpa": 90.646, "mean_coordination": 11.122, "mean_bond_length_angstrom": 2.893, "formation_energy_ev_per_atom": -0.531, "bulk_modulus_gpa": 94.91, "shear_modulus_gpa": 33.802, "failures": [], "structure_from_the_learned_potential": {"cubic_cell_side_angstrom": 12.007, "positions_angstrom": {"N": [[5.823, 7.528, 7.891], [3.409, 2.933, 9.765], [11.631, 3.349, 2.739], [7.549, 3.112, 10.333], [0.866, 5.405, 9.145], [4.418, 5.956, 4.655], [6.771, 5.33, 6.633], [5.291, 11.422, 6.397], [2.206, 7.471, 6.162], [8.818, 0.339, 10.394], [9.237, 8.381, 6.329], [9.478, 1.923, 7.166], [5.495, 0.855, 2.713], [0.224, 1.119, 0.609], [3.299, 1.589, 1.291], [7.486, 0.274, 4.387], [5.964, 8.951, 10.527], [8.904, 9.759, 3.864]], "Ti": [[5.919, 0.952, 7.576], [3.316, 7.703, 4.438], [0.878, 4.217, 7.465], [0.801, 6.028, 11.105], [10.465, 3.558, 6.204], [11.599, 11.723, 1.895], [5.277, 1.165, 0.685], [10.539, 2.264, 1.27], [8.178, 5.083, 10.322], [7.387, 1.641, 2.809], [3.623, 11.989, 2.854], [1.746, 9.525, 5.943], [10.414, 4.885, 11.885], [8.217, 1.73, 5.568], [3.004, 3.078, 11.857], [7.56, 3.216, 0.45], [0.924, 1.864, 6.348], [3.064, 2.492, 4.939], [3.296, 0.097, 6.807], [5.246, 5.486, 7.949], [3.765, 7.846, 7.407], [2.763, 4.865, 9.438], [6.919, 1.138, 10.266], [11.062, 2.187, 8.409], [0.3, 2.764, 11.323], [6.275, 8.315, 0.439], [2.409, 6.98, 1.624], [5.753, 7.048, 5.812], [9.393, 2.358, 10.613], [10.893, 4.946, 9.117], [0.88, 11.952, 4.557], [4.402, 10.11, 5.106], [10.087, 9.451, 7.683], [3.245, 4.931, 3.329], [7.874, 6.981, 7.499], [4.14, 0.994, 9.792], [4.552, 2.707, 2.595], [9.296, 11.712, 3.624], [0.655, 4.005, 4.452], [3.82, 2.962, 7.66], [10.687, 2.04, 3.94], [8.223, 5.021, 5.295], [0.742, 4.558, 1.481], [7.106, 4.324, 2.862], [8.832, 0.385, 8.332], [3.899, 9.294, 1.711], [10.524, 0.374, 6.086], [10.733, 9.608, 4.981], [1.734, 1.876, 9.201], [6.363, 7.166, 9.86], [5.525, 0.758, 4.782], [11.638, 6.961, 1.408], [10.251, 6.564, 6.417], [3.037, 5.513, 6.151]], "Y": [[8.091, 10.08, 10.329], [2.34, 10.253, 9.367], [11.127, 11.811, 10.767], [3.684, 7.793, 10.8], [0.486, 6.95, 4.528], [9.633, 9.228, 1.681], [10.04, 7.587, 10.418], [6.543, 10.576, 2.733], [7.671, 10.456, 5.9], [5.589, 9.906, 8.291], [7.794, 3.543, 7.931], [0.802, 7.437, 8.086]], "Zr": [[0.372, 11.512, 7.731], [1.41, 9.629, 2.932], [5.439, 3.669, 10.185], [2.2, 0.081, 0.105], [5.076, 10.708, 11.428], [8.489, 0.243, 0.611], [1.413, 2.008, 2.371], [8.067, 6.282, 0.955], [0.845, 9.055, 0.037], [4.952, 5.318, 0.635], [5.639, 6.878, 2.961], [8.45, 7.685, 4.323], [10.099, 4.969, 3.067], [5.513, 4.026, 5.266]]}}, "structure_relaxed_by_dft": {"cubic_cell_side_angstrom": 11.99, "positions_angstrom": {"N": [[5.856, 7.558, 7.788], [3.423, 2.937, 9.778], [11.591, 3.299, 2.796], [7.562, 3.132, 10.292], [0.874, 5.123, 9.222], [4.382, 5.986, 4.613], [6.769, 5.353, 6.554], [5.316, 11.429, 6.379], [2.162, 7.474, 6.208], [8.735, 0.309, 10.369], [9.278, 8.343, 6.206], [9.509, 1.925, 7.096], [5.485, 0.879, 2.708], [0.227, 1.082, 0.654], [3.326, 1.608, 1.266], [7.49, 0.302, 4.332], [5.954, 8.978, 10.427], [8.815, 9.759, 3.805]], "Ti": [[5.927, 0.959, 7.615], [3.27, 7.775, 4.488], [0.943, 4.182, 7.404], [0.873, 5.882, 11.143], [10.506, 3.573, 6.204], [11.705, 11.677, 2.048], [5.33, 1.203, 0.696], [10.518, 2.208, 1.281], [8.205, 5.09, 10.285], [7.394, 1.722, 2.788], [3.611, 0.047, 2.857], [1.658, 9.551, 6.084], [10.33, 4.881, 11.906], [8.316, 1.771, 5.472], [3.013, 3.132, 11.863], [7.542, 3.221, 0.423], [1.016, 1.732, 6.496], [3.048, 2.45, 4.968], [3.349, 0.129, 6.834], [5.289, 5.485, 7.914], [3.749, 7.864, 7.401], [2.835, 4.891, 9.413], [6.888, 1.173, 10.224], [11.052, 2.117, 8.351], [0.3, 2.761, 11.381], [6.26, 8.377, 0.368], [2.443, 6.99, 1.666], [5.701, 7.07, 5.756], [9.404, 2.347, 10.541], [10.897, 4.85, 9.139], [0.972, 11.937, 4.554], [4.366, 10.151, 5.089], [10.132, 9.346, 7.604], [3.169, 5.024, 3.332], [7.87, 7.034, 7.376], [4.067, 0.988, 9.7], [4.546, 2.74, 2.618], [9.274, 11.704, 3.579], [0.658, 3.96, 4.486], [3.822, 2.96, 7.665], [10.894, 1.882, 4.01], [8.2, 5.003, 5.24], [0.653, 4.532, 1.535], [6.92, 4.394, 2.773], [8.877, 0.419, 8.324], [3.78, 9.349, 1.52], [10.526, 0.221, 6.096], [10.673, 9.571, 4.903], [1.667, 1.988, 9.307], [6.41, 7.196, 9.743], [5.563, 0.801, 4.775], [11.578, 6.892, 1.464], [10.221, 6.463, 6.324], [3.062, 5.552, 6.169]], "Y": [[8.078, 10.06, 10.22], [2.275, 10.2, 9.356], [11.042, 11.74, 10.969], [3.712, 7.681, 10.754], [0.511, 6.896, 4.572], [9.588, 9.232, 1.656], [10.118, 7.603, 10.43], [6.501, 10.581, 2.704], [7.674, 10.51, 5.868], [5.54, 9.902, 8.222], [7.808, 3.532, 7.887], [0.82, 7.295, 8.143]], "Zr": [[0.162, 11.495, 8.058], [1.487, 9.593, 3.042], [5.445, 3.709, 10.156], [2.188, 0.121, 0.119], [5.0, 10.72, 11.286], [8.42, 0.273, 0.587], [1.434, 2.041, 2.35], [7.993, 6.278, 0.97], [1.011, 8.983, 0.159], [4.922, 5.304, 0.625], [5.459, 6.982, 2.865], [8.357, 7.695, 4.253], [10.017, 4.88, 3.099], [5.481, 4.034, 5.224]]}}, "run_times": ["tight r²SCAN relaxation in our DFT code, 6 runs (98 to 102 atoms): 49 to 222 s each on 16 vCPUs (AMD EPYC, Intel Xeon).", "r²SCAN relaxations in our DFT code at a strain of each sign, 27 runs (98 to 102 atoms): 75 to 221 s each on 16 vCPUs (AMD EPYC, Intel Xeon)."]}